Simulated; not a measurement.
{"formula": "Hf(P2S6)2", "space_group": "I4_1/a", "property": "band gap under pressure", "method": {"name": "r²SCAN, from cells of slightly less and more volume with the shape and atoms relaxed, at 0 K", "program": "dft", "known_error": "In our tests of r²SCAN on nine mostly stiff crystals without moments, the gap's dE/d ln V was on average 1.0 eV from the measured one and its dE/dP 7 meV per GPa, though a soft crystal's error per GPa can be many times that."}, "notes": ["The slopes leave out spin–orbit coupling, which can change them.", "The remaining notes are on the crystal's structure and ground state.", "The gap in r²SCAN is typically 20 to 30% too narrow, by our tests."], "caution": "Some of these results are doubtful; see the notes after them.", "structure": {"origin_choice": 2, "cell": {"a": 12.894, "c": 9.678}, "sites": [["Hf", "4a", 0, 0.25, 0.125], ["P", "16f", 0.0063, 0.0696, 0.3786], ["S", "16f", 0.0717, 0.4232, 0.5732], ["S", "16f", 0.0724, 0.3638, 0.9037], ["S", "16f", 0.0881, 0.424, 0.2138]], "relaxed_in": "r²SCAN", "starting_structure": "a guess, made by putting other elements into another crystal's structure, and relaxing or resizing it with learned potentials"}, "values": {"gap_slope_with_pressure_meV_per_GPa": 0.0, "gap_slope_with_log_volume_eV": 0.0, "least_direct_gap_slope_with_log_volume_eV": -0.46, "hydrostatic_bulk_modulus_GPa": 23.7}, "ground_state": {"method": "r²SCAN", "program": "dft", "energy_above_hull_meV_per_atom": 7, "band_gap_eV": 2.16, "band_gap_with_spin_orbit_eV": 2.16, "magnetic_order": "none"}, "notes_on_the_results": {"notes": ["With 2% less and more volume (steps of 0.02 in ln V), and the shape and atoms relaxed, the pressure changes by +0.50 and −0.45 GPa, which is a bulk modulus of 23.7 GPa. Each 1% of volume changes a by 0.48% and c by 0.04%.", "The r²SCAN gap changes by 0 meV when squeezed and by 0 meV when stretched, so dE/d ln V is 0.00 eV and dE/dP is 0.0 meV per GPa.", "The least direct gap changes by +6 meV when squeezed and by −12 meV when stretched, so its dE/d ln V is −0.46 eV and its dE/dP is 19.5 meV per GPa. The two sides differ, so that slope is rough.", "A slope of under 1 eV in the volume is within the method's error, so even its sign is unsure."]}, "run_times": {"this_property": ["r²SCAN relaxation in a fixed cell, 5 runs (34 atoms, 45 k-points): from 12 s (1 step) to 35 s (6 steps) on 16 vCPUs (AMD EPYC), summing to 1.9 min.", "r²SCAN single point with band energies, 3 runs (34 atoms, 3×3×3 k-mesh, bands at 33 k-points): 20 to 24 s each on 16 vCPUs (AMD EPYC), summing to 66 s.", "Together these used 48 vCPU-minutes."]}}